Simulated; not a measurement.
{"formula": "Rb2KMg2Cl7", "space_group": "I4/mmm", "property": "relaxed structure and formation energy", "method": {"name": "r²SCAN+rVV10", "program": "dft"}, "notes": ["A learned potential took the relaxation's first steps, and DFT finished it. No distortion of lower symmetry was looked for, except any that an order of spins or orbitals brings, so the crystal may be unstable against one.", "The hull is built from a list of measured and predicted phases of these elements, in the same method. Most of those were relaxed by a learned potential and then loosely by DFT, which in a few left the potential's cell as it was.", "A label such as Cl1 counts that element's sites, in the structure's order.", "The formation energy is relative to bcc Rb, bcc K, hcp Mg and Cl₂ molecules.", "Our list of phases has no other structure of this formula, so none was compared.", "The gap of a halide in r²SCAN+rVV10 is typically 25 to 35% too narrow, by our tests."], "structure": {"cell": {"a": 4.947, "c": 25.855}, "sites": [["Rb", "4e", 0, 0, 0.1821], ["K", "2a", 0, 0, 0], ["Mg", "4e", 0, 0, 0.403], ["Cl", "2b", 0, 0, 0.5], ["Cl", "4e", 0, 0, 0.3075], ["Cl", "8g", 0, 0.5, 0.0931]], "relaxed_in": "r²SCAN+rVV10", "before_relaxation": {"source": "a calculated one from the Alexandria database", "space_group": "I4/mmm", "cell": {"a": 5.051, "c": 26.314}, "sites": [["Rb", "4e", 0, 0, 0.1819], ["K", "2a", 0, 0, 0], ["Mg", "4e", 0, 0, 0.4034], ["Cl", "2b", 0, 0, 0.5], ["Cl", "4e", 0, 0, 0.3089], ["Cl", "8g", 0, 0.5, 0.0931]]}}, "values": {"formation_energy_eV_per_atom": -2.295, "energy_above_hull_meV_per_atom": 10, "cohesive_energy_eV_per_atom": 3.58, "band_gap_eV": 5.53, "gap_is_direct": false, "least_direct_gap_eV": 5.9, "density_g_per_cm3": 2.66, "volume_Å3_per_atom": 26.37, "magnetic_order": "none", "dimensions_of_bonding": 3, "is_polar": false, "nearest_neighbours_Å": {"Mg–Cl": 2.47, "Rb–Cl": 3.24, "K–Cl": 3.45}, "neighbours": {"Rb": "9 Cl (1 at 3.24, 4 at 3.38 and 4 at 3.51 Å)", "K": "12 Cl (8 at 3.45 and 4 at 3.50 Å) [KCl₁₂ cuboctahedron]", "Mg": "6 Cl (1 at 2.47, 4 at 2.48 and 1 at 2.51 Å) [MgCl₆ octahedron]", "Cl1": "2 Mg at 2.51 Å (180° apart) and 4 K at 3.50 Å", "Cl2": "1 Mg at 2.47 Å and 5 Rb (1 at 3.24 and 4 at 3.51 Å)", "Cl3": "2 Mg at 2.48 Å (175° apart), 2 Rb at 3.38 Å and 2 K at 3.45 Å"}, "lowest_mixture_of_other_formulas": [{"formula": "RbMgCl3", "space_group": "P6_3/mmc", "share_of_atoms": 0.521, "formation_energy_eV_per_atom": -2.307, "structure_is_from": "the Materials Project"}, {"formula": "Rb3Mg2Cl7", "space_group": "I4/mmm", "share_of_atoms": 0.25, "formation_energy_eV_per_atom": -2.31, "structure_is_from": "Alexandria"}, {"formula": "K4MgCl6", "space_group": "R-3c", "share_of_atoms": 0.229, "formation_energy_eV_per_atom": -2.296, "structure_is_from": "Alexandria"}], "energy_above_that_mixture_meV_per_atom": 10}, "notes_on_the_results": {"notes": ["Through its 6 Cl, Mg shares corners with 5 Mg (Mg–Cl–Mg 175 to 180°). That count leaves out Rb and K.", "No moments survive from a start with parallel spins.", "The band gap is indirect, from the zone-boundary point k = (0.5, 0.5, 0) to Γ. The least direct gap lies at Γ. Here k is in the reciprocal axes of the conventional cell."], "on_the_method": {"known_error": "On compounds with a large volume per atom in our tests, it missed measured formation enthalpies by 0.06 eV per atom and volumes by 1.7% on average. Its competing phases and elements may have used any of our builds. Put on one zero, their energies agreed within 0.13 meV per atom in nine of ten, but about one magnetic run in fifty ended in another state."}}, "run_times": {"relaxation_and_ground_state": ["The learned potential PET-MAD, first guess at the structure, which DFT may not use (12 atoms): 10 s on 4 vCPUs (AMD EPYC).", "r²SCAN+rVV10 single point, 2 runs (12 atoms): 7 s (128 k-points) and 8 s (49 k-points, spin-polarised) on 4 vCPUs (AMD EPYC).", "r²SCAN+rVV10 relaxation (12 atoms, 49 k-points, 5 steps): 19 s on 4 vCPUs (AMD EPYC).", "r²SCAN+rVV10 single point with band energies (12 atoms, 49 k-points, bands at 49 k-points): 10 s on 16 vCPUs (Intel Xeon).", "r²SCAN+rVV10 single point with band energies (12 atoms, 49 k-points, bands at 24 k-points): 10 s on 4 vCPUs (AMD EPYC).", "Together these used 6.3 vCPU-minutes."]}}